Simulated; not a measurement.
{"formula": "Ti3Rh2Zn3", "space_group": "P-62m", "property": "Bader charges", "method": {"name": "r²SCAN, with Bader's analysis of the density", "program": "our DFT code", "known_error": "In our tests on over 100 crystals, our DFT code's and VASP's mean charges of an element differed by 0.01 e in the median, and by about 0.3 e at most, in perchlorates, where our DFT code's match a calculation with all the electrons."}, "notes": ["A Bader charge is not an oxidation state: in a salt it's usually smaller, and in an alloy it also counts how the atoms share the space.", "Our own script averages the atoms' charges, and gives any maximum of the density on a bond between two like atoms of a non-metal or metalloid to those atoms.", "Electrons between the atoms, as in an electride, count as an atom's unless the density has a maximum there."], "values": {"mean_charges_e": {"Ti": 1.39, "Rh": -1.57, "Zn": -0.34}, "mean_basin_volumes_Å3": {"Ti": 10.4, "Rh": 20.4, "Zn": 17.1}}, "structure": {"cell": {"a": 6.911, "c": 2.98}, "sites": [["Ti", "3f", 0.4165, 0, 0], ["Rh", "2d", "1/3", "2/3", 0.5], ["Zn", "3g", 0.7766, 0, 0.5]], "relaxed_in": "r²SCAN", "starting_structure": "a calculated one from the Alexandria database"}, "ground_state": {"method": "r²SCAN", "program": "our DFT code", "energy_above_hull_meV_per_atom": 80, "magnetic_order": "none"}, "run_times": {"this_property": ["Our DFT code, r²SCAN single point with Bader charges (8 atoms, 833 k-points): 28 s on 4 vCPUs (AMD EPYC)."]}}